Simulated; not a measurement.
{"material": "amorphous SiO₂/largely crystalline HfO₂ with an oxide layer of Rb, at 10.9×10¹⁴ cations/cm²", "family": "thinner and thicker dipole layers between amorphous silica and largely crystalline hafnia", "design": {"dopant": "Rb", "codopant": null, "share": 50, "cations": 12}, "added_cations_1e14_per_cm2": {"Rb": 10.88}, "method": "Learned potentials made this structure. NEP89 quenched the two films, and PET-MAD relaxed them, and then, with every mass set to 25 u, melted the middle of the stack at 5000 K, held it at 3200 K for 4.5 ps, cooled it to 1400 K in 9 ps and then to 100 K, and relaxed it. r²SCAN at 500 eV (PAW, Γ point, dipole correction) then relaxed it for up to 12 steps, towards 0.12 eV/Å. Atoms tagged 0 stayed where the potentials put them, and those tagged 2 moved as one body. The undoped stacks' and crystalline oxides' values were calculated beforehand in the DFT code, with the same PAW files. A threshold shift is the vacuum step of a blank, which is the same stack with a layer of HfO₂, less this stack's. The blank's layer has as many cations as this one. What HSE06 adds to the blank is taken from a blank with eight. No cell was tested for whether bonds still join the silica to the hafnia.", "check_against_measurements": "At this dose the method failed its check. With La, Al and Y, mean shifts from the blank were 0.37 V off, where predicting no shift gives 0.29, though the three came out in the measured order. From the stack with no layer, which wasn't the check's zero, they were 0.20 V off. The measured values were interpolated or scaled from other doses, and the other elements and quantities are unchecked at this one. No measured shift was compared for Rb.", "limits": "There is no silicon channel, gate metal or fixed charge, and the layer was put at the interface by hand. The potentials have no explicit long-range electrostatics. PET-MAD's energies favour large dipoles more than r²SCAN's do, so it probably exaggerates differences between layers. The slab's free faces can set its gap. The melt's height is fixed by an assumed volume for each oxide, which the added thickness mostly repeats.", "note": "This is one small glass. Its step scatters from glass to glass by 0.6 to 1.2 V, depending on the layer, so only the mean of many is a prediction. A state's shares are as the DFT code divides it among the atoms, and another division would give other shares.", "zero_of_the_shifts": "The blank only adds HfO₂ to HfO₂, which should shift nothing, yet its vacuum step lies 0.41 ± 0.05 V from that of the stack with no layer, for an unknown cause. So the zero of these shifts is unsure by about that much, and those from the blank were mostly more negative than the measured ones.", "threshold_shift_of_all_cells_V": {"mean": -2.973, "standard_error": 0.124, "cells": 98, "mean_from_the_stack_with_no_layer": -2.576}, "r2SCAN": {"vacuum_step_hafnia_less_silica_eV": 2.022, "slab_gap_eV": 1.927, "highest_filled_state_shares": {"Si": 0.0, "O": 0.93, "Hf": 0.02, "Rb": 0.04}, "lowest_empty_state_shares": {"Si": 0.22, "O": 0.71, "Hf": 0.0, "Rb": 0.07}, "threshold_shift_V": -3.958, "largest_force_left_eV_per_angstrom": 0.16, "dopants": {"Rb": {"effective_coordination_number": 4.89, "oxygen_bond_angstrom": 2.875, "share_of_its_oxygens_on_Si": 0.64, "share_of_its_oxygens_on_Hf": 0.36}}, "Si_O_Si_bridges": 45, "oxygens_on_one_Si": 6, "O_O_bonds": 0}, "structure_from_the_learned_potentials": {"cell_angstrom": [10.5, 10.5, 31.0], "elements": "Si O Si Si Si O O Si O O Si O O O O O Si O Si O O O O Si O Si Si O O O O Si O O O Si Si Si O O O Si Si Si Si O Si O O O O O O Si O O Si O O O O O O O O O Si O O Si O O Hf Hf O O O O Hf O Hf O O O O O O O Hf O O O O Hf Hf O O O Hf Hf O O Hf Hf O O O Hf O O O O O O O Hf Hf O Hf O O O O O O O O Hf O Hf O Hf Hf O O Hf O Hf O Hf O Hf Hf O O O Rb Rb Rb O Rb O Rb O Rb Rb Rb Rb Rb Rb O Rb", "tags": "000101000001100001110101011000110100001110110110101011000011010011101011212221211122111211212222122122212211221122212211112211121211211221221111111111111111111111", "positions_angstrom": [[4.517, 4.554, 6.285], [3.075, 4.313, 6.979], [4.161, 9.939, 6.302], [8.443, 6.955, 12.327], [8.043, 7.101, 6.368], [4.55, 0.689, 10.223], [4.951, 3.144, 5.629], [3.866, 0.668, 8.783], [1.1, 3.578, 8.645], [8.564, 9.489, 8.734], [5.426, 1.963, 6.646], [4.683, 10.127, 12.463], [8.545, 3.201, 12.917], [9.339, 2.092, 8.374], [1.422, 2.11, 6.538], [8.844, 5.83, 5.772], [1.598, 0.598, 7.119], [4.818, 6.577, 14.463], [5.339, 9.955, 10.996], [8.404, 7.988, 11.03], [9.036, 8.365, 6.43], [4.994, 8.572, 10.282], [6.899, 2.22, 7.211], [6.523, 6.545, 14.648], [2.257, 0.732, 8.597], [4.464, 7.013, 10.399], [8.429, 9.505, 10.414], [7.51, 6.721, 7.866], [4.508, 1.939, 8.0], [8.569, 0.456, 6.477], [1.803, 10.217, 12.183], [0.207, 0.253, 12.349], [5.689, 4.797, 7.392], [9.978, 10.348, 13.669], [2.621, 10.382, 6.083], [6.006, 6.187, 8.164], [9.541, 4.578, 6.487], [8.461, 1.982, 6.992], [3.074, 6.621, 9.824], [5.7, 6.09, 9.73], [9.765, 10.247, 10.998], [9.264, 9.726, 7.266], [0.671, 5.875, 13.565], [3.148, 10.069, 13.21], [1.624, 3.633, 7.092], [0.306, 1.893, 12.135], [9.984, 3.278, 12.168], [5.227, 0.574, 5.831], [4.575, 6.717, 11.998], [0.638, 4.596, 6.228], [0.447, 4.402, 12.811], [5.017, 7.252, 7.444], [5.954, 3.516, 12.41], [3.696, 6.965, 13.326], [9.304, 4.631, 8.121], [4.519, 5.859, 5.294], [5.155, 7.275, 5.817], [0.322, 10.137, 7.311], [6.983, 10.218, 10.872], [3.161, 8.464, 13.644], [6.736, 7.377, 5.433], [7.891, 5.475, 11.902], [4.384, 8.617, 5.396], [4.37, 9.854, 7.942], [7.38, 7.448, 13.481], [9.721, 3.611, 10.56], [7.243, 4.278, 12.877], [8.979, 3.137, 5.97], [3.1, 0.508, 14.457], [10.008, 3.449, 9.006], [0.546, 6.042, 15.107], [7.001, 4.99, 14.338], [3.677, 2.894, 24.186], [3.47, 9.212, 20.229], [8.92, 1.484, 23.7], [3.679, 1.522, 25.66], [1.929, 4.012, 23.883], [5.351, 2.689, 20.015], [0.178, 2.898, 24.181], [7.149, 5.566, 21.246], [5.607, 1.441, 21.571], [3.68, 5.384, 21.828], [5.425, 1.484, 23.7], [3.674, 6.782, 25.631], [4.888, 5.548, 19.64], [0.004, 4.169, 18.121], [1.535, 10.255, 20.642], [1.932, 9.269, 23.872], [7.246, 9.303, 20.562], [6.256, 0.379, 19.68], [7.177, 4.343, 25.704], [7.165, 7.966, 22.087], [3.674, 4.34, 25.706], [0.18, 8.152, 24.152], [5.425, 5.49, 25.269], [8.926, 4.009, 23.889], [6.0, 1.281, 16.798], [3.683, 9.578, 25.69], [8.93, 0.228, 25.277], [0.098, 8.979, 19.917], [5.425, 4.01, 23.894], [0.179, 4.343, 25.698], [7.18, 8.149, 24.156], [5.349, 6.537, 21.346], [0.176, 6.782, 25.624], [5.423, 6.737, 23.678], [3.716, 2.703, 22.026], [8.812, 1.55, 21.575], [5.434, 9.267, 23.875], [1.929, 6.742, 23.673], [1.956, 2.553, 19.998], [10.048, 6.844, 12.733], [7.174, 1.524, 25.661], [0.181, 9.58, 25.69], [0.179, 1.523, 25.651], [8.803, 6.566, 21.588], [3.681, 8.15, 24.153], [7.174, 6.783, 25.632], [4.922, 1.448, 18.379], [3.91, 0.226, 21.475], [9.128, 10.365, 20.433], [3.803, 3.112, 18.054], [8.921, 6.739, 23.674], [7.184, 9.579, 25.695], [9.062, 2.691, 19.995], [5.398, 8.3, 20.122], [0.219, 2.327, 22.049], [1.929, 5.49, 25.262], [1.951, 7.818, 19.836], [7.174, 2.896, 24.187], [0.192, 7.853, 21.968], [0.288, 3.804, 19.949], [8.927, 5.49, 25.264], [3.538, 7.923, 21.951], [8.752, 7.814, 19.961], [5.432, 0.228, 25.279], [1.933, 1.486, 23.698], [1.92, 6.51, 21.464], [8.929, 9.267, 23.872], [1.932, 0.228, 25.276], [7.192, 2.688, 22.102], [3.726, 4.006, 20.171], [2.102, 1.403, 21.602], [10.357, 5.34, 21.254], [3.678, 10.355, 18.537], [7.153, 0.142, 22.028], [9.303, 6.632, 17.196], [7.324, 0.46, 14.03], [4.628, 2.952, 15.032], [2.304, 6.1, 13.154], [2.983, 4.038, 11.153], [6.845, 7.05, 16.082], [8.606, 1.003, 17.857], [0.009, 9.284, 18.047], [0.911, 8.982, 15.513], [1.546, 1.766, 17.258], [6.59, 3.114, 9.897], [4.952, 8.935, 16.558], [2.332, 5.658, 17.334], [7.15, 4.395, 18.742], [1.999, 5.118, 19.953], [0.868, 7.923, 9.971]]}, "structure_after_r2SCAN": {"cell_angstrom": [10.5, 10.5, 31.0], "elements": "Si O Si Si Si O O Si O O Si O O O O O Si O Si O O O O Si O Si Si O O O O Si O O O Si Si Si O O O Si Si Si Si O Si O O O O O O Si O O Si O O O O O O O O O Si O O Si O O Hf Hf O O O O Hf O Hf O O O O O O O Hf O O O O Hf Hf O O O Hf Hf O O Hf Hf O O O Hf O O O O O O O Hf Hf O Hf O O O O O O O O Hf O Hf O Hf Hf O O Hf O Hf O Hf O Hf Hf O O O Rb Rb Rb O Rb O Rb O Rb Rb Rb Rb Rb Rb O Rb", "tags": "000101000001100001110101011000110100001110110110101011000011010011101011212221211122111211212222122122212211221122212211112211121211211221221111111111111111111111", "positions_angstrom": [[4.517, 4.554, 6.285], [3.075, 4.313, 6.979], [4.161, 9.939, 6.302], [8.368, 6.906, 12.222], [8.043, 7.101, 6.368], [4.529, 0.662, 10.221], [4.951, 3.144, 5.629], [3.866, 0.668, 8.783], [1.1, 3.578, 8.645], [8.564, 9.489, 8.734], [5.426, 1.963, 6.646], [4.567, 10.094, 12.456], [8.367, 3.188, 12.815], [9.339, 2.092, 8.374], [1.422, 2.11, 6.538], [8.844, 5.83, 5.772], [1.598, 0.598, 7.119], [4.715, 6.589, 14.384], [5.254, 9.89, 11.018], [8.381, 7.932, 10.931], [9.036, 8.365, 6.43], [4.831, 8.523, 10.311], [6.899, 2.22, 7.211], [6.416, 6.579, 14.521], [2.257, 0.732, 8.597], [4.379, 6.931, 10.349], [8.368, 9.468, 10.402], [7.51, 6.721, 7.866], [4.508, 1.939, 8.0], [8.569, 0.456, 6.477], [1.695, 10.2, 12.031], [0.098, 0.159, 12.364], [5.689, 4.797, 7.392], [9.94, 10.057, 13.641], [2.621, 10.382, 6.083], [6.006, 6.187, 8.164], [9.541, 4.578, 6.487], [8.461, 1.982, 6.992], [3.043, 6.526, 9.663], [5.694, 6.111, 9.721], [9.661, 10.249, 10.98], [9.264, 9.726, 7.266], [0.533, 5.819, 13.554], [2.986, 10.001, 13.118], [1.624, 3.633, 7.092], [0.127, 1.807, 12.257], [9.861, 3.214, 12.194], [5.227, 0.574, 5.831], [4.402, 6.562, 11.928], [0.638, 4.596, 6.228], [0.311, 4.326, 12.862], [5.017, 7.252, 7.444], [5.796, 3.612, 12.259], [3.557, 6.884, 13.263], [9.304, 4.631, 8.121], [4.519, 5.859, 5.294], [5.155, 7.275, 5.817], [0.322, 10.137, 7.311], [6.891, 10.125, 10.823], [2.965, 8.374, 13.409], [6.736, 7.377, 5.433], [7.812, 5.445, 11.781], [4.384, 8.617, 5.396], [4.37, 9.854, 7.942], [7.257, 7.433, 13.31], [9.726, 3.548, 10.559], [7.108, 4.299, 12.776], [8.979, 3.137, 5.97], [2.839, 0.414, 14.36], [10.008, 3.449, 9.006], [0.348, 6.044, 15.078], [6.902, 5.026, 14.233], [3.45, 2.816, 24.16], [3.235, 9.142, 20.238], [8.694, 1.405, 23.675], [3.452, 1.443, 25.635], [1.703, 3.934, 23.858], [4.908, 2.54, 19.839], [-0.048, 2.819, 24.156], [6.941, 5.485, 21.231], [5.369, 1.381, 21.495], [3.471, 5.311, 21.88], [5.199, 1.405, 23.674], [3.448, 6.703, 25.606], [4.684, 5.458, 19.653], [-0.271, 4.022, 18.142], [1.321, 10.238, 20.517], [1.706, 9.19, 23.846], [7.046, 9.253, 20.564], [6.078, 0.325, 19.701], [6.951, 4.264, 25.679], [6.94, 7.875, 22.062], [3.447, 4.261, 25.681], [-0.046, 8.073, 24.127], [5.199, 5.412, 25.244], [8.699, 3.931, 23.864], [6.056, 1.043, 16.775], [3.457, 9.5, 25.665], [8.704, 0.149, 25.252], [-0.13, 8.899, 19.895], [5.199, 3.931, 23.869], [-0.047, 4.264, 25.673], [6.954, 8.07, 24.131], [5.168, 6.494, 21.384], [-0.05, 6.703, 25.598], [5.196, 6.658, 23.652], [3.504, 2.631, 22.023], [8.572, 1.465, 21.579], [5.208, 9.188, 23.849], [1.703, 6.663, 23.648], [1.812, 2.52, 19.978], [9.958, 6.766, 12.646], [6.948, 1.446, 25.636], [-0.045, 9.501, 25.665], [-0.047, 1.445, 25.626], [8.582, 6.496, 21.575], [3.455, 8.071, 24.128], [6.948, 6.704, 25.607], [4.756, 1.176, 18.189], [3.667, 0.159, 21.457], [8.93, 10.291, 20.44], [3.612, 2.567, 17.428], [8.695, 6.66, 23.649], [6.958, 9.5, 25.67], [8.856, 2.608, 20.013], [5.202, 8.211, 20.143], [0.012, 2.263, 21.994], [1.702, 5.412, 25.237], [1.714, 7.757, 19.834], [6.948, 2.817, 24.162], [-0.027, 7.789, 21.926], [0.08, 3.709, 19.972], [8.7, 5.411, 25.239], [3.314, 7.835, 21.92], [8.534, 7.742, 19.936], [5.206, 0.149, 25.253], [1.707, 1.407, 23.673], [1.67, 6.468, 21.456], [8.703, 9.188, 23.847], [1.706, 0.149, 25.251], [6.932, 2.615, 22.026], [3.48, 3.99, 20.35], [1.887, 1.331, 21.584], [10.144, 5.283, 21.218], [3.574, 10.007, 18.437], [6.916, 0.066, 22.029], [9.161, 6.516, 17.265], [7.293, -0.56, 14.894], [4.648, 2.472, 14.919], [2.176, 5.992, 13.164], [3.073, 3.841, 11.405], [6.789, 7.189, 15.906], [8.52, 1.045, 17.85], [-0.227, 9.202, 18.019], [0.979, 8.846, 15.615], [1.351, 1.16, 17.553], [6.722, 2.706, 10.031], [4.672, 7.36, 17.556], [2.014, 4.826, 17.065], [6.932, 4.135, 18.847], [1.801, 5.06, 19.931], [0.932, 7.899, 10.294]]}, "run_times": ["melt and quench of 2 cells with the learned potential PET-MAD, 64 runs (162 atoms): 3,650 to 7,437 s each on 4 vCPUs (AMD EPYC).", "r²SCAN relaxation, 106 runs (162 atoms): 187 to 972 s each on 16 vCPUs (AMD EPYC, Intel Xeon).", "HSE06 single point, 4 runs (162 atoms): 448 to 1,031 s each on 16 vCPUs (AMD EPYC, Intel Xeon).", "r²SCAN relaxation (162 atoms): 435 s on 16 vCPUs (AMD EPYC)."]}